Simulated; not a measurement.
{"fragment": "CHCCHCCH", "formula": "C5H3", "face": "PtSi(011)", "about": "Part of a network of reactions for the thermal atomic layer deposition of PtSi on itself. The slab was cut from the crystal at rev-vdW-DF2's lattice (a = 5.657, b = 3.626, c = 5.967 Å), and is 8.2 Å thick, with its lowest 50% of atoms held and Si outermost. In rev-vdW-DF2 it had the lowest surface energy of 37 endings of 9 low-index faces that aren't polar, each in its smallest cell, at chemical potentials midway between those of the film's equilibria with its two neighbouring solids. In rev-vdW-DF2's tests of this slab with Cl, CO and an adatom, a finer k-mesh than the energies' moved an energy of adsorption by up to 0.02 eV (1.4%), and more held layers by 0.11 eV (9.7%), where the percentages are of those energies' mean size.", "method": "Plane-wave PAW DFT. rev-vdW-DF2 made the structures and vibrations, from starts that learned potentials proposed, and r²SCAN+rVV10, optB88-vdW and RPBE are single points on those structures. optB88-vdW is close kin to rev-vdW-DF2, so their agreement shows little, and RPBE has no dispersion, so it binds large fragments too weakly. A star marks what is adsorbed. Each fragment is alone in its cell on a clean face, where a film that grows is crowded and rough. Energies are electronic, with no zero-point energy unless they say so. The slab is Pt48Si48, with its lowest 48 atoms held, in a cell of 1.58 nm² by 25 Å, with a dipole correction. Its k-mesh is 2×2 shifted for structures and 2×2 shifted for energies, which are extrapolated from a Gaussian smearing of 0.2 eV. Each energy had a search for lower electronic states. rev-vdW-DF2's also tested for a magnet, and the other methods have spin only where it found one. Free molecules and solids were relaxed in rev-vdW-DF2 too, in cells and meshes of their own, and each method has one cutoff for them and the slab. Atoms count as bonded within 1.22 times the sum of their covalent radii plus 0.1 Å, and hollows of different stacking aren't told apart. Wavenumbers are with the slab held still, so by the reduced mass the stretch of a bond to one of its atoms is too low, by up to about half where that atom is much the lighter.", "search": "The learned potential PET-MAD relaxed 112 starts, which were made by docking it at random sites. It then tried 96 changes to the lowest. Another learned potential relaxed 144 more starts. DFT relaxed 4 of the proposed structures.", "known_errors": ["Against 9 binding energies of H, O and small molecules on Ru, Rh and Ir, derived from measurements, the mean absolute error was 0.33 eV (29% of the mean size) in rev-vdW-DF2, 0.49 (43%) in r²SCAN+rVV10, 0.33 (29%) in optB88-vdW and 0.29 (25%) in RPBE. In rev-vdW-DF2, all of them were too strong. RPBE's error is mostly that of NH₃ and two alkanes, which it binds too weakly or not at all. In rev-vdW-DF2, 7 differences between them of over 0.2 eV (0.61 on average) were 25% off, and 100% had the right sign. So rev-vdW-DF2 missed our pass mark (0.2 eV and 25%, with differences under 50% off and 85% right in sign). Trends between faces are barely tested. No measured case had a halogen, a precursor or a large ligand, or was on Mo or a compound.", "A random 75 early fragments were searched again, about three times as hard and from another seed. In rev-vdW-DF2 that found a state over 0.1 eV lower (3% of a mean formation energy) in 6 of them, by at most 0.8 eV. The larger ones among them had had about 50 to 65 starts on PET-MAD, where later ones have 112."], "first_starts_that_became_something_else_on_PET-MAD": {"cyclo[CCHCCHCH]*": 1, "cyclo[C(CH)CHCCH]*": 1}, "formation_energy_eV": {"reaction": "5 CH4(g) → CHCCHCCH* + 8.5 H2(g)", "rev-vdW-DF2": 6.78, "r²SCAN+rVV10": 7.29, "optB88-vdW": 6.72, "RPBE": 8.15, "range": "1.43 eV, 20% of their mean size (0.57 eV without RPBE)", "signs": "agree"}, "in_rev-vdW-DF2": {"bonded": "C to 1 Si; C to 1 Pt and 1 Si (×2)", "bonds_to_the_slab_Å": {"C1–Si(s)": [1.91], "C6–Si(s)": [1.94], "C6–Pt(s)": [2.45], "C7–Si(s)": [1.9], "C7–Pt(s)": [2.38]}, "own_bonds_Å": {"C1–H2": 1.1, "C1–C3": 1.31, "C3–C4": 1.32, "C4–H5": 1.1, "C4–C6": 1.49, "C6–C7": 1.41, "C7–H8": 1.1}, "bader_charge_e": -1.88, "bader_charges_e": {"C1": -0.56, "H2": 0.08, "C3": -0.29, "C4": 0.08, "H5": 0.07, "C6": -0.61, "C7": -0.72, "H8": 0.07}, "work_function_eV": {"clean": 5.07, "with_it": 4.72}, "d_band_centre_of_the_bonded_atoms_when_clean_eV": -3.52, "largest_move_of_a_slab_atom_Å": 0.15, "poses_and_their_eV_above_it_on_the_structures_mesh": [["C to 1 Si; C to 1 Pt and 1 Si (×2)", 0.0], ["C to 1 Si (×2); C to 1 Pt and 1 Si", 0.06], ["C to 1 Si (×3)", 0.33]], "structure_Å": "C1 0.00 0.00 1.69; H2 0.80 0.11 2.43; C3 -1.19 0.49 1.90; C4 -2.41 1.02 1.90; H5 -3.25 0.44 2.29; C6 -2.71 2.31 1.23; C7 -1.75 3.34 1.12; H8 -0.80 3.18 1.64; Si(s) 0.49 -0.65 -0.04; Pt(s) -1.94 2.49 -1.09; Si(s) -4.19 2.38 -0.03; Si(s) -1.90 4.83 -0.05"}, "run_times": ["a search for a fragment's poses with the learned potential PET-MAD (104 atoms): 726 s on 16 vCPUs (Intel Xeon).", "relaxations with a learned potential, and not DFT (104 atoms): 28 s on one shared H100.", "rev-vdW-DF2 relaxation of a slab, 5 runs (96 to 104 atoms): 43 to 329 s each on 16 vCPUs (AMD EPYC, Intel Xeon).", "rev-vdW-DF2 single point on a slab, with a search for lower electronic states, 4 runs (96 to 104 atoms): 25 to 538 s each on 16 vCPUs (AMD EPYC, Intel Xeon).", "r²SCAN+rVV10 single point on a slab, with a search for lower electronic states, 2 runs (96 to 104 atoms): 135 to 137 s each on 16 vCPUs (AMD EPYC).", "optB88-vdW single point on a slab, with a search for lower electronic states, 2 runs (96 to 104 atoms): 42 to 48 s each on 16 vCPUs (AMD EPYC).", "RPBE single point on a slab, with a search for lower electronic states, 2 runs (96 to 104 atoms): 25 to 43 s each on 16 vCPUs (AMD EPYC, Intel Xeon).", "rev-vdW-DF2 force constants of an adsorbate by finite differences in the DFT code, 2 runs (104 atoms): 480 to 1,608 s each on 16 vCPUs (AMD EPYC, Intel Xeon)."]}